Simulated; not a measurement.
{"formula": "Sc6AsS4", "space_group": "Cmcm", "property": "orbital make-up of the electronic states", "method": {"name": "r²SCAN, with Löwdin's projections of the states", "program": "our DFT code", "known_error": "In our tests on 61 crystals, our DFT code and VASP agreed within 0.05 eV on a centre and 1 point on a share nine times in ten, but another choice of orbitals often changes a share by 10 to 60% of itself, and typically moves a centre by 0.1 eV, or by 0.3 for an early metal's d and 0.7 for a metal's p."}, "notes": ["Our DFT code projects the states on free atoms' orbitals, made orthogonal by Löwdin's method, and our own script averages over energy, so counts and shares are approximate.", "A shell's centre is the mean energy of the middle 80% of its filled states, over all its element's atoms, and its marks are the means around their 10% and 90% points. Its count includes its share of the bonds, so a formally empty shell has one too.", "Energies are from the Fermi level, and states are counted down to −17 eV. A shell may have gaps between its marks, so its centre is a mean and needn't be a level. Weight in a distant band can pull a mark far out, and the centre too.", "Densities of states are of both spins, and are converged to about 5%, except beside narrow peaks and in dips. Those at the Fermi level are averaged over about 0.1 eV, so beside a steep edge they take in its tail.", "The rest of the states lies in shells that aren't named, such as most elements' outer s, or in no orbital, as between the atoms. Most metals' empty p shells aren't projected on, so their neighbours' counts and shares take in part of that weight.", "The d shell of Sc is wide enough to take in part of the neighbours' states, so its weight in the filled states and at the Fermi level can be too high."], "structure": {"cell": {"a": 3.679, "b": 12.037, "c": 18.433}, "sites": [["Sc", "4a", 0, 0, 0], ["Sc", "4c", 0, 0.1661, 0.25], ["Sc", "8f", 0, 0.2726, 0.5921], ["Sc", "8f", 0, 0.4494, 0.1648], ["As", "4c", 0, 0.8287, 0.25], ["S", "8f", 0, 0.0862, 0.1258], ["S", "8f", 0, 0.3595, 0.0398]], "relaxed_in": "r²SCAN", "starting_structure": "a calculated one from the Alexandria database"}, "values": {"filled_shells": {"Sc 3d": {"electrons_per_atom": 2.0, "centre_eV": -2.84, "lower_mark_eV": null, "upper_mark_eV": -0.2}, "As 4s": {"electrons_per_atom": 1.6, "centre_eV": -11.6, "lower_mark_eV": -11.9, "upper_mark_eV": -10.7}, "As 4p": {"electrons_per_atom": 4.1, "centre_eV": -3.57, "lower_mark_eV": -5.0, "upper_mark_eV": -2.6}, "S 3p": {"electrons_per_atom": 4.7, "centre_eV": -5.54, "lower_mark_eV": -6.8, "upper_mark_eV": -4.4}}, "states_at_the_fermi_level_per_eV_per_atom": 0.63, "mean_states_per_eV_per_atom_in_ranges_from_the_fermi_level": {"−1.5 to 0 eV": 0.41, "−0.3 to 0 eV": 0.67, "0 to 0.3 eV": 0.54, "0 to 1.5 eV": 0.73}, "shares_at_the_fermi_level_percent": {"Sc 3d": 85, "S 3p": 4, "As 4p": 1, "the rest": 10}, "states_at_the_fermi_level_per_eV_per_atom_of_its_element": {"Sc 3d": 0.98, "As 4s": 0.008, "As 4p": 0.054, "S 3p": 0.069}}, "ground_state": {"method": "r²SCAN", "program": "our DFT code", "energy_above_hull_meV_per_atom": 13, "magnetic_order": "none"}, "notes_on_the_results": {"notes": ["Part of Sc 3d lies far down, among the s bands, which pull its lower mark down to −8.7 eV, so that isn't given as a value.", "Within 1.5 eV of the Fermi level the density of states, per eV and atom and averaged over about 0.1 eV, is highest (1.20) at the upper end of that range. Within 1.5 eV of the Fermi level it is lowest (0.16) at the lower end of that range."]}, "run_times": {"this_property": ["Our DFT code, r²SCAN single point with density of states (22 atoms, 300 k-points, 1,444-point k-mesh for the density of states): 2.2 min on 16 vCPUs (AMD EPYC)."]}}